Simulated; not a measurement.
{"formula": "La6Rh2IrN", "space_group": "R3", "property": "Mössbauer parameters", "of": {"nucleus": "193Ir"}, "method": {"name": "r²SCAN", "program": "dft", "known_error": "These runs use's own PAW data, which differ from the ground state's."}, "notes": ["Spin–orbit coupling is left out, which can move the gradients at and beside Ir. In our tests it moved some heavy elements' by next to nothing, and Bi's in Bi₂Se₃ by over half."], "structure": {"cell": {"a": 7.049, "c": 19.371}, "sites": [["La", "9b", 0.0117, 0.7048, 0], ["La", "9b", 0.035, 0.3496, 0.505], ["Rh", "3a", 0, 0, 0.1032], ["Rh", "3a", 0, 0, 0.5887], ["Ir", "3a", 0, 0, 0.4142], ["N", "3a", 0, 0, 0.9104]], "relaxed_in": "r²SCAN", "starting_structure": "a calculated one from the Alexandria database"}, "values": {"sites": {"Ir": {"isomer_shift_mm_per_s": 3.6, "quadrupole_splitting_mm_per_s": -1.62, "Vzz_1e21_V_per_m2": -10.5, "asymmetry": 0, "Vzz_axis": "along c"}}}, "ground_state": {"method": "r²SCAN", "program": "dft", "energy_above_hull_meV_per_atom": 93, "magnetic_order": "none"}, "notes_on_the_results": {"notes": ["The parameters are for atoms at rest. Velocities are for the γ ray of 73 keV. The splitting has the sign of eQVzz, for the ground level's tabulated quadrupole moment Q of +751 mb (Stone, IAEA, INDC(NDS)-0833, 2021).", "By Löwdin's projections in the DFT code, Ir's d orbitals hold 8.14 electrons, and dxy + dx²−y² − (dxz + dyz)/2 − dz² is +0.05, with z along the axis of Vzz. These counts move charge from anions to cations, so they compare only between sites with like neighbours, and to about 0.03 electron. A positive imbalance makes Vzz more positive, but uneven p orbitals, which aren't counted, often outweigh it.", "The isomer shift is against Ir metal, from the density at the nucleus by a straight line that is fitted to the measured shifts of 7 sites. So few sites make the known error itself unsure, and five of them are complex ions, which we calculated in salts of our own choice."]}, "run_times": {"this_property": ["r²SCAN single point with electric field gradients (10 atoms, 12×12×12 k-mesh): 2.2 min on 16 vCPUs (Intel Xeon).", "r²SCAN single point with electric field gradients on a coarser k-mesh as a check (10 atoms, 9×9×9 k-mesh): 4.3 min on 4 vCPUs (Intel Xeon).", "r²SCAN single point (10 atoms, 7×7×7 k-mesh): 21 s on 16 vCPUs (AMD EPYC).", "Together these used 59 vCPU-minutes."]}}